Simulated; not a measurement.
{"formula": "YNb2Si2", "space_group": "I4/mmm", "property": "electric field gradients and quadrupole couplings", "method": {"name": "r²SCAN", "program": "dft", "known_error": "In our tests on 74 crystals, 83 quadrupole couplings of various elements lay typically 10% from the measured ones, and within 25% four times in five, though small ones can be far off."}, "notes": ["The gradients are for atoms at rest. Vzz is the tensor's principal value of largest size. A coupling is the size of eQVzz/h, for the isotope's tabulated quadrupole moment Q (Stone, IAEA, INDC(NDS)-0833, 2021)."], "caution": "Some of these results are doubtful; see the notes after them.", "structure": {"cell": {"a": 4.02, "c": 11.657}, "sites": [["Y", "2a", 0, 0, 0], ["Nb", "4d", 0, 0.5, 0.25], ["Si", "4e", 0, 0, 0.398]], "relaxed_in": "r²SCAN", "starting_structure": "a calculated one from the Open Quantum Materials Database"}, "values": {"sites": {"Y": {"Vzz_1e21_V_per_m2": -6.41, "asymmetry": 0.0}, "Nb": {"Vzz_1e21_V_per_m2": 2.12, "asymmetry": 0.0, "Vzz_axis": "along c", "isotope": "93Nb", "quadrupole_coupling_size_MHz": 16.4, "highest_NQR_line_MHz": 2.74}, "Si": {"Vzz_1e21_V_per_m2": 1.03, "asymmetry": 0.0}}}, "ground_state": {"method": "r²SCAN", "program": "dft", "energy_above_hull_meV_per_atom": 61, "magnetic_order": "none"}, "notes_on_the_results": {"notes": ["By Löwdin's projections, Nb's d orbitals hold 4.40 electrons, and dxy + dx²−y² − (dxz + dyz)/2 − dz² is +0.11, with z along the axis of Vzz. These counts move charge from anions to cations, so they compare only between sites with like neighbours, and to about 0.03 electron. A positive imbalance makes Vzz more positive, but uneven p orbitals, which aren't counted, often outweigh it.", "At Y and Si, a coarser mesh of k-points may change the gradient by up to a quarter, or by 0.04 × 10²¹ V/m² where it is small."]}, "run_times": {"this_property": ["r²SCAN single point with electric field gradients, 2 runs (5 atoms): 12 s (2,048 k-points) and 18 s (4,000 k-points) on 4 vCPUs (AMD EPYC).", "r²SCAN single point (5 atoms, 864 k-points): 9 s on 4 vCPUs (AMD EPYC).", "Together these used 2.6 vCPU-minutes."]}}